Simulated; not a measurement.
{"formula": "LaGaO3", "space_group": "Pnma", "property": "relaxed structure and ground state", "method": {"name": "optB88-vdW", "program": "VASP 6.6.1", "in_general": "The crystal is relaxed with density functional theory in VASP, a plane-wave PAW code, using optB88-vdW, a nonlocal van der Waals functional, with spin. DFT starts from a learned potential's guess (PET-MAD or PET-OMat) where that lies near the starting structure, and from the starting structure too where the guess goes far. A few collinear magnetic orders are tried wherever a moment survives, and the relaxation keeps the starting symmetry unless such an order lowers it. All this is at 0 K, for perfectly ordered crystals, without zero-point energy, spin–orbit coupling or a Hubbard U. VASP gives the energies, forces and stresses, and our own optimiser moves the atoms and the cell, with the stress corrected for the finite cutoff."}, "values": {"volume_Å3_per_atom": 12.11, "density_g_per_cm3": 7.04, "formation_energy_eV_per_atom": -2.929, "band_gap_eV": 3.45, "least_direct_gap_eV": 3.55, "magnetic_order": "none"}, "structure": {"cell": {"a": 5.554, "b": 7.851, "c": 5.553}, "sites": [["La", "4c", 0.0293, 0.25, 0.4935], ["Ga", "4a", 0, 0, 0], ["O", "4c", -0.0126, 0.25, 0.926], ["O", "8d", 0.2178, 0.5397, 0.7184]], "relaxed_in": "optB88-vdW", "starting_structure": "a measured one from the Crystallography Open Database", "before_relaxation": {"space_group": "Pnma", "cell": {"a": 5.49, "b": 7.771, "c": 5.523}, "sites": [["La", "4c", 0.0175, 0.25, 0.4964], ["Ga", "4a", 0, 0, 0], ["O", "4c", 0.005, 0.25, 0.9335], ["O", "8d", 0.219, 0.5371, 0.72]]}}, "measured": ["Measured at an unlisted temperature: a = 5.490 Å, b = 7.771 Å and c = 5.523 Å (Vasylechko et al., Materials Research Bulletin 35, 333, 2000; COD 1526869). The relaxed volume is 2.8% larger. In the measured cell, the relaxed fractional coordinates put every atom within 0.11 Å of its measured place."], "notes_on_the_results": {"notes": ["Relaxed LaGaO₃: space group Pnma, 20 atoms in the primitive cell, 12.11 Å³ per atom, 7.04 g/cm³", "Neighbours: La has 9 O at 2.41 to 3.04 Å [1 more O at 3.16 Å]. Ga has 6 O (2 at 2.00 and 4 at 2.01 Å) [GaO₆ octahedron]. O1 has 2 Ga at 2.01 Å (156° apart) and 3 La (1 at 2.41, 1 at 2.58 and 1 at 3.04 Å). O2 has 2 Ga at 2.00 and 2.01 Å (157° apart) and 3 La (1 at 2.45, 1 at 2.65 and 1 at 2.80 Å). The shortest La–Ga distance is 3.27 Å, La–La 3.88 Å and Ga–Ga 3.93 Å.", "Formation energy: −2.929 eV per atom, from double hcp La (space group P6_3/mmc), α-Ga (space group Cmce) and O₂ molecules.", "Magnetism: no moments survive from a start with parallel spins.", "Band gap (optB88-vdW): 3.45 eV, indirect, from the zone-boundary point k = (0.5, 0, 0.5) to Γ. The least direct gap is 3.55 eV, at Γ. Here k is in the reciprocal axes of the conventional cell."]}, "run_times": {"this_calculation": ["VASP, optB88-vdW single point, 2 runs (20 atoms): 80 s (24 k-points, spin-polarised, light settings) and 2.5 min (90 k-points) on 32 vCPUs.", "The learned potential PET-OMat, finite-difference Hessian to precondition DFT's relaxation (20 atoms): 12 s on 4 vCPUs (Intel Xeon).", "VASP, optB88-vdW relaxation (20 atoms, 24 k-points, 8 steps): 8.5 min on 32 vCPUs (Intel Xeon).", "VASP, optB88-vdW single point with band energies (20 atoms, 36 k-points, bands at 90 k-points): 4.1 min on 32 vCPUs (Intel Xeon).", "Together these used 8.8 vCPU-hours."]}}